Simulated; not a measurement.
{"material": "amorphous SiO₂/largely crystalline HfO₂ with an oxide layer of 75% Nb and 25% Ge", "family": "dipole layers between amorphous silica and largely crystalline hafnia", "design": {"dopant": "Ge", "codopant": "Nb", "share": 75}, "added_cations_1e14_per_cm2": {"Ge": 1.81, "Nb": 5.44}, "method": "Learned potentials made this structure. NEP89 quenched the two films, and PET-MAD relaxed them, and then, with every mass set to 25 u, melted the middle of the stack at 5000 K, held it at 3200 K for 4.5 ps, cooled it to 1400 K in 9 ps and then to 100 K, and relaxed it. r²SCAN in our DFT code at 500 eV (PAW, Γ point, dipole correction) then relaxed it for up to 12 steps, towards 0.12 eV/Å. Atoms tagged 0 stayed where the potentials put them, and those tagged 2 moved as one body. The undoped stacks' and crystalline oxides' values were calculated beforehand in our DFT code, with the same PAW files. A threshold shift is the vacuum step of a blank, which is the same stack with a layer of HfO₂, less this stack's.", "check_against_measurements": {"summary": "This method missed its check against measured shifts twice. At first, against the stack with no layer, only three of La, Al, Y, Mg and Sc had the right sign, where four were asked. The blank was brought in after that, and Ti, Ta, Sr and three lanthanides were tried, the last with Y standing in for them in the melt. Differences between layers were then 0.32 V off (root mean square), where 0.25 was allowed and predicting no change gives 0.44. Against the blank, ten of the 11 shifts were too negative, and two of the three measured as positive weren't reproduced. The most negative shift was about twice the largest reported for it, and for the four new elements with negative measured shifts, differences were no better than predicting none. So the check supports a large change's direction, and not its size. Most measured doses are unknown, and two values are inferred from abstracts. The other elements, and the gap, thickness and energy, are unchecked.", "properties": {"threshold shift": {"bar": "missed, with differences between layers 0.32 V off, where 0.25 was allowed and predicting no change gives 0.44, and two of three measured positive shifts not reproduced", "least_change_taken_as_resolved": "0.75 V"}}}, "limits": "There is no silicon channel, gate metal or fixed charge, and the layer was put at the interface by hand. The potentials have no explicit long-range electrostatics. PET-MAD's energies favour large dipoles more than r²SCAN's do, so it probably exaggerates differences between layers. The slab's free faces can set its gap. The melt's height is fixed by an assumed volume for each oxide, which the added thickness mostly repeats.", "zero_of_the_shifts": "The blank only adds HfO₂ to HfO₂, which should shift nothing, yet its vacuum step lies 0.26 ± 0.05 V from that of the stack with no layer, for an unknown cause. So the zero of these shifts is unsure by about that much, and those from the blank were mostly more negative than the measured ones. This layer's mean shift is negative from the blank and positive from the stack with no layer, so the calculation doesn't show which way it moves a threshold.", "cells": 126, "threshold_shift_V": {"mean": -0.16, "standard_error": 0.061}, "added_thickness_angstrom": {"mean": 3.223, "standard_error": 0.025}, "slab_gap_r2SCAN_plus_HSE06_opening_eV": {"mean": 4.21, "standard_error": 0.049}, "energy_per_cation_from_crystalline_oxide_eV": {"mean": 0.102, "standard_error": 0.033}, "single_cells_shifts_V": [-0.11, 0.26, -1.07, -0.47, -1.1, 0.76, 0.74, -0.92, 0.07, 0.44, 0.06, 0.44, -0.29, 0.08, -0.39, -1.45, 0.46, 0.34, 1.33, -0.2, -0.5, -0.78, -0.0, 0.38, 0.63, -0.94, -0.31, 0.1, 0.83, -0.12, -0.45, -0.41, 0.32, -0.36, -0.88, -0.21, -0.59, 0.08, -0.09, -1.13, 0.97, -0.3, -0.61, -0.88, 0.33, -0.04, -2.07, -0.49, -0.2, 0.42, -0.76, 0.32, 0.05, -0.07, -0.83, -0.6, 0.03, -1.16, 0.3, -0.47, -0.72, -1.19, 0.53, -0.72, 0.37, -0.11, 0.15, -0.27, -0.64, 0.67, 1.51, 0.09, -0.16, -1.21, 0.0, -0.84, -0.48, -0.75, -1.21, 0.14, 0.78, -0.22, 0.21, -0.22, -0.43, -0.95, -0.71, -0.59, 0.59, -0.01, 1.25, 0.04, 0.39, -0.98, -0.97, -0.38, -0.36, -0.38, -0.82, -0.77, -0.02, -0.29, 0.13, 2.4, -0.56, -0.47, 0.56, -0.26, 0.52, -0.84, -1.18, 0.4, 0.78, 0.14, 0.13, -1.77, -0.33, 0.59, 0.32, -0.04, 1.52, -0.27, -0.9, 0.17, -0.45, 0.37], "report": "Means over 126 cells, each ± its standard error. Learned potentials melted, quenched and relaxed them, and r²SCAN relaxed their middles further.\nLeft out: 1 because an atom of the melt reached an outer face; 1 because the gap was under 0.2 eV.\nThreshold shift from the blank: −0.16 ± 0.06 V. Single cells scatter by 0.69 V, with quartiles of −0.61, −0.20 and +0.31 V.\nThat is a dipole of −0.06 ± 0.02 D for each added cation, counted positive where the hafnia's side is positive.\nFrom the stack with no layer, the shift would be +0.10 ± 0.07 V. The check against measurements didn't settle which zero is better.\nFormal ionic charges on the same atoms, with no electronic screening, would give +0.02 ± 0.41 V from the blank.\nIn 4 of the cells, HSE06 at fixed atoms moves the shift by −0.03 ± 0.02 V. That isn't included.\nNo measured shift was compared for Ge.\nNo measured shift was compared for Nb.\nGe: effective coordination number 4.1, with Ge–O bonds of 1.77 Å. Of its oxygens, 28% also bind Si and 44% Hf. Its depths have a standard deviation of 2.3 Å.\nNb: effective coordination number 4.7, with Nb–O bonds of 1.92 Å. Of its oxygens, 21% also bind Si and 56% Hf. Its depths have a standard deviation of 1.9 Å.\nAgainst the stack with no layer, Si–O–Si bridges change by −0.6 ± 0.2 a cell, and oxygens on just one Si by +1.4 ± 0.4. Against the blank, whose HfO₂ itself opens about two bridges, they change by +1.4 ± 0.2 and −2.7 ± 0.4.\nCells with an O–O bond: 1.\nThickness added to the stack with no layer: +3.22 ± 0.02 Å. The melt was held 3.04 Å taller, by an assumed 41.9 Å³ for each added cation with its oxygen, so this thickness mostly repeats an input.\nGap of the whole slab: 4.21 ± 0.05 eV, against 5.09 in the blank. It is r²SCAN's mean of 3.13 eV, plus the 1.08 eV that HSE06 adds in 4 of the cells.\nIn r²SCAN the highest filled state lies 94% on O, with 35% in the two unmelted outer layers. In r²SCAN the lowest empty state lies 63% on Nb, 32% on O, with 1% in the two unmelted outer layers. A state's shares are as our DFT code divides it among the atoms, and another division would give other shares.\nEnergy to take in a cation from GeO₂ (space group 136, relaxed in r²SCAN in VASP) and Nb₂O₅ (space group 15, relaxed in r²SCAN in VASP): +0.10 ± 0.03 eV. It includes what the fast quench leaves in the glass.\nr²SCAN's root mean square force on the melted atoms was 0.17 eV/Å before it relaxed them. The largest force left in a cell has a median of 0.10 eV/Å, and is at most 1.39.", "run_times": ["melt and quench of 2 cells with the learned potential PET-MAD, 64 runs (171 atoms): 3,231 to 6,951 s each on 4 vCPUs (AMD EPYC).", "r²SCAN relaxation in our DFT code, 127 runs (171 atoms): 97 to 907 s each on 16 vCPUs (AMD EPYC, Intel Xeon).", "HSE06 single point in our DFT code, 4 runs (171 atoms): 388 to 1,281 s each on 16 vCPUs (AMD EPYC, Intel Xeon)."]}